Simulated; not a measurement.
{"formula": "C2H8CdN4O8Re2S2", "space_group": "P-1", "property": "Bader charges", "method": {"name": "r²SCAN+rVV10, with Bader's analysis of the density", "program": "our DFT code", "known_error": "In our tests on over 100 crystals, our DFT code's and VASP's mean charges of an element differed by 0.01 e in the median, and by about 0.3 e at most, in perchlorates, where our DFT code's match a calculation with all the electrons."}, "notes": ["Sites are numbered by element in the order of the structure's list, and are given only where an element's atoms differ by 0.05 e or more.", "A Bader charge is not an oxidation state: in a salt it's usually smaller, and in an alloy it also counts how the atoms share the space.", "Our own script averages the atoms' charges, and gives any maximum of the density on a bond between two like atoms of a non-metal or metalloid to those atoms.", "The values leave out spin–orbit coupling.", "The remaining notes are on the crystal's structure and ground state.", "The gap in r²SCAN+rVV10 is typically 20 to 30% too narrow, by our tests."], "structure": {"cell": {"a": 8.749, "b": 8.968, "c": 9.899, "alpha": 77.15, "beta": 67.94, "gamma": 66.39}, "sites": [["Cd", "2i", 0.0933, 0.2898, 0.4202], ["Re", "2i", 0.0151, 0.9693, 0.7506], ["Re", "2i", 0.2111, 0.5788, 0.0568], ["C", "2i", 0.3742, 0.4653, 0.4132], ["C", "2i", 0.4999, 0.0089, 0.7822], ["O", "2i", -0.007, 0.2715, 0.9055], ["O", "2i", 0.0165, 0.8413, 0.3509], ["O", "2i", 0.0713, 0.8179, 0.6386], ["O", "2i", 0.1865, 0.9179, 0.8165], ["O", "2i", 0.1747, 0.0263, 0.1078], ["O", "2i", 0.2013, 0.411, 0.1876], ["O", "2i", 0.2717, 0.5205, 0.8834], ["O", "2i", 0.3601, 0.6531, 0.0649], ["N", "2i", 0.3672, 0.1508, 0.8111], ["N", "2i", 0.3871, 0.6112, 0.3684], ["N", "2i", 0.4989, 0.6645, 0.6497], ["N", "2i", 0.4888, 0.1108, 0.1132], ["H", "2i", 0.263, 0.1536, 0.9033], ["H", "2i", 0.2884, 0.7122, 0.4123], ["H", "2i", 0.3374, 0.2298, 0.7264], ["H", "2i", 0.3905, 0.6525, 0.7316], ["H", "2i", 0.3893, 0.2196, 0.1332], ["H", "2i", 0.4073, 0.8973, 0.9801], ["H", "2i", 0.4839, 0.6251, 0.2752], ["H", "2i", 0.5051, 0.7772, 0.6128], ["S", "2i", 0.1953, 0.4385, 0.5583], ["S", "2i", 0.3466, 0.0088, 0.3907]], "relaxed_in": "r²SCAN+rVV10", "starting_structure": "a measured one from the Crystallography Open Database"}, "values": {"mean_charges_e": {"Cd": 1.22, "Re": 2.93, "C": 1.1, "O": -0.95, "N": -1.29, "H": 0.49, "S": -0.24}, "charges_of_unlike_sites_e": {"C1": 1.13, "C2": 1.08, "O1": -0.89, "O2": -0.99, "O3": -0.99, "O4": -0.89, "O5": -0.91, "O6": -1.04, "O7": -0.95, "O8": -0.9}, "mean_basin_volumes_Å3": {"Cd": 15.7, "Re": 11.7, "C": 6.2, "O": 17.2, "N": 15.2, "H": 2.8, "S": 27.2}}, "ground_state": {"method": "r²SCAN+rVV10", "program": "our DFT code", "energy_above_hull_meV_per_atom": 100, "magnetic_order": "none"}, "run_times": {"this_property": ["Our DFT code, r²SCAN+rVV10 single point with Bader charges (54 atoms, 80 k-points): 56 s on 16 vCPUs (AMD EPYC)."]}}